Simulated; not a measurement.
{"formula": "YPdAs", "space_group": "Pnma", "property": "relaxed structure and formation energy", "method": {"name": "r²SCAN", "program": "dft", "known_error": "On compounds other than oxides and halides in our tests, it missed measured formation enthalpies by 0.06 eV per atom and volumes by 1.6% on average. Its competing phases and elements may have used one too. Put on one zero, their energies agreed within 0.13 meV per atom in nine of ten, but about one magnetic run in fifty ended in another state."}, "notes": ["The hull is built from a list of measured and predicted phases of these elements, in the same method. Most of those were relaxed by a learned potential and then loosely by DFT, which in a few left the potential's cell as it was.", "In our tests the cohesive energies of 22 transition metals missed by 0.4 eV per atom on average, and a compound carries its elements' errors in proportion.", "The formation energy is relative to hcp Y (ferromagnetic in r²SCAN, unlike the real metal; the moments lower that metal by about 40 meV per Y atom), fcc Pd (ferromagnetic in r²SCAN, unlike the real metal; the moments lower that metal by about 10 meV per Pd atom) and black As (not its usual form)."], "caution": "Some of these results are doubtful; see the notes after them.", "values": {"formation_energy_eV_per_atom": -1.308, "energy_above_hull_meV_per_atom": 0, "cohesive_energy_eV_per_atom": 5.0, "band_gap_eV": 0.0, "states_at_fermi_level_per_eV_per_atom": 0.019, "unenhanced_sommerfeld_coefficient_mJ_per_K2_per_mol_of_atoms": 0.04, "density_g_per_cm3": 7.78, "volume_Å3_per_atom": 19.23, "magnetic_order": "none", "dimensions_of_bonding": 3, "is_polar": false, "nearest_neighbours_Å": {"Pd–As": 2.62, "Y–As": 2.91}, "neighbours": {"Y": "5 As (3 at 2.91 and 2 at 2.98 Å), 6 Pd at 3.04 to 3.40 Å and 4 Y (2 at 3.65 and 2 at 3.70 Å) [1 more As at 3.93 Å]", "Pd": "4 As (1 at 2.62, 2 at 2.63 and 1 at 2.83 Å), 6 Y at 3.04 to 3.40 Å and 2 Pd at 3.07 Å [PdAs₄ tetrahedron, angles 97 to 117°]", "As": "4 Pd (1 at 2.62, 2 at 2.63 and 1 at 2.83 Å) and 5 Y (3 at 2.91 and 2 at 2.98 Å)"}, "lowest_mixture_of_other_formulas": [{"formula": "YAs", "space_group": "Fm-3m", "share_of_atoms": 0.444, "formation_energy_eV_per_atom": -1.816, "structure_is_from": "the Materials Project"}, {"formula": "Y3Pd7As4", "space_group": "C2/m", "share_of_atoms": 0.311, "formation_energy_eV_per_atom": -0.984, "structure_is_from": "Alexandria"}, {"formula": "Y2Pd8As", "space_group": "P4/mmm", "share_of_atoms": 0.244, "formation_energy_eV_per_atom": -0.795, "structure_is_by_analogy": true}], "energy_above_that_mixture_meV_per_atom": -1}, "structure": {"cell": {"a": 7.071, "b": 4.122, "c": 7.917}, "sites": [["Y", "4c", 0.0307, 0.25, 0.1923], ["Pd", "4c", 0.1445, 0.25, 0.5627], ["As", "4c", 0.2488, 0.25, 0.8802]], "relaxed_in": "r²SCAN", "before_relaxation": {"source": "a calculated one from the Alexandria database", "space_group": "Pnma", "cell": {"a": 7.071, "b": 4.151, "c": 7.972}, "sites": [["Y", "4c", 0.0297, 0.25, 0.1904], ["Pd", "4c", 0.1444, 0.25, 0.5619], ["As", "4c", 0.2509, 0.25, 0.8791]]}}, "notes_on_the_results": {"notes": ["DFT reaches this structure both by itself and after a learned potential has taken the relaxation's first steps. No distortion of lower symmetry was looked for, except any that an order of spins or orbitals brings, so the crystal may be unstable against one.", "The states at the Fermi level are averaged over about 0.1 eV. The mesh of k-points doesn't resolve so few, so they and the Sommerfeld coefficient are only rough.", "Through its 5 As, Y shares edges with 6 Y and 6 Pd, and corners with 8 Y (Y–As–Y 134 to 138°) and 8 Pd. Through its 4 As, Pd shares edges with 6 Y and 2 Pd, and corners with 8 Y and 8 Pd (Pd–As–Pd 103 to 127°).", "Another structure of this formula, one built by analogy with a form of YPtAs, in space group P6_3/mmc, lies 12 meV per atom above the crystal.", "No lower state came from starting with parallel spins.", "Any gap is under 0.05 eV, as the valence and conduction bands touch or nearly do.", "Its bands, in r²SCAN, touch or overlap only slightly, and that functional can close a real gap."]}, "run_times": {"relaxation_and_ground_state": ["The learned potential PET-MAD, first guess at the structure, which DFT may not use (12 atoms): 24 s on 4 vCPUs (AMD EPYC).", "r²SCAN single point, 7 runs (12 atoms): from 11 s (144 k-points, light settings) to 22 s (192 k-points) on 4 vCPUs (AMD EPYC), summing to 2.3 min.", "r²SCAN single point (12 atoms, 400 k-points): 13 s on 16 vCPUs (AMD EPYC).", "r²SCAN relaxation (12 atoms, 168 k-points, 7 steps): 15 s on 16 vCPUs (AMD EPYC).", "r²SCAN relaxation (12 atoms, 54 k-points, 4 steps): 15 s on 4 vCPUs (AMD EPYC).", "r²SCAN single point with band energies, 3 runs (12 atoms, 192 k-points): from 15 s (bands at 44 k-points) to 31 s (bands at 547 k-points) on 16 vCPUs (AMD EPYC), summing to 74 s.", "r²SCAN single point with band energies (12 atoms, 192 k-points, bands at 39 k-points): 30 s on 4 vCPUs (AMD EPYC).", "Together these used 41 vCPU-minutes."]}}